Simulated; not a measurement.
{"material": "amorphous SiO₂/largely crystalline HfO₂ with an oxide layer of 50% Bi and 50% La", "family": "dipole layers between amorphous silica and largely crystalline hafnia", "design": {"dopant": "La", "codopant": "Bi", "share": 50}, "added_cations_1e14_per_cm2": {"Bi": 3.63, "La": 3.63}, "method": "Learned potentials made this structure. NEP89 quenched the two films, and PET-MAD relaxed them, and then, with every mass set to 25 u, melted the middle of the stack at 5000 K, held it at 3200 K for 4.5 ps, cooled it to 1400 K in 9 ps and then to 100 K, and relaxed it. r²SCAN at 500 eV (PAW, Γ point, dipole correction) then relaxed it for up to 12 steps, towards 0.12 eV/Å. Atoms tagged 0 stayed where the potentials put them, and those tagged 2 moved as one body. The undoped stacks' and crystalline oxides' values were calculated beforehand in the DFT code, with the same PAW files. A threshold shift is the vacuum step of a blank, which is the same stack with a layer of HfO₂, less this stack's.", "check_against_measurements": "This method missed its check: for six elements, differences between mean shifts were 0.32 V off, where 0.25 was allowed and predicting no change gives 0.44. That supports a large change's direction, and not its size. The other quantities are unchecked. No measured shift was compared for Bi.", "limits": "There is no silicon channel, gate metal or fixed charge, and the layer was put at the interface by hand. The potentials have no explicit long-range electrostatics. PET-MAD's energies favour large dipoles more than r²SCAN's do, so it probably exaggerates differences between layers. The slab's free faces can set its gap. The melt's height is fixed by an assumed volume for each oxide, which the added thickness mostly repeats.", "note": "This is one small glass. Its step scatters from glass to glass by 0.6 to 1.2 V, depending on the layer, so only the mean of many is a prediction. A state's shares are as the DFT code divides it among the atoms, and another division would give other shares.", "zero_of_the_shifts": "The blank only adds HfO₂ to HfO₂, which should shift nothing, yet its vacuum step lies 0.26 ± 0.05 V from that of the stack with no layer, for an unknown cause. So the zero of these shifts is unsure by about that much, and those from the blank were mostly more negative than the measured ones.", "threshold_shift_of_all_cells_V": {"mean": -0.727, "standard_error": 0.077, "cells": 128, "mean_from_the_stack_with_no_layer": -0.463}, "r2SCAN": {"vacuum_step_hafnia_less_silica_eV": -0.24, "slab_gap_eV": 2.876, "highest_filled_state_shares": {"Si": 0.0, "O": 0.95, "Hf": 0.04, "Bi": 0.0, "La": 0.01}, "lowest_empty_state_shares": {"Si": 0.05, "O": 0.43, "Hf": 0.0, "Bi": 0.5, "La": 0.02}, "threshold_shift_V": -1.3, "largest_force_left_eV_per_angstrom": 0.09, "dopants": {"Bi": {"effective_coordination_number": 3.86, "oxygen_bond_angstrom": 2.22, "share_of_its_oxygens_on_Si": 0.67, "share_of_its_oxygens_on_Hf": 0.47}, "La": {"effective_coordination_number": 6.94, "oxygen_bond_angstrom": 2.503, "share_of_its_oxygens_on_Si": 0.15, "share_of_its_oxygens_on_Hf": 0.85}}, "Si_O_Si_bridges": 42, "oxygens_on_one_Si": 12, "O_O_bonds": 0}, "structure_from_the_learned_potentials": {"cell_angstrom": [10.5, 10.5, 30.0], "elements": "Si O Si O O O O Si Si Si O Si Si O O O O O Si O O O Si Si O O Si O O Si Si O Si O O O O O Si O O Si O O O O O Si Si O O O O Si Si O O O O O O Si Si O O O O Si O Si O O O Hf Hf O Hf Hf O Hf Hf O O O O O O O O O Hf Hf Hf O O O O O O O Hf Hf Hf Hf O O O O Hf O O O Hf O O Hf O O O O O Hf O O O O O Hf O O O O Hf O Hf Hf Hf Hf O O O O O Hf Bi Bi O La O O La O O La La O O Bi O O O Bi O O", "tags": "11111001000011011001110101010110000100111000010100101100000111001011101122211121121121111122211112121112121211111212221211212212111211111211122111111111111111111111", "positions_angstrom": [[7.3, 6.992, 9.954], [9.406, 8.446, 15.1], [1.588, 4.292, 10.795], [4.59, 10.151, 10.578], [7.126, 0.375, 9.792], [4.228, 0.771, 6.11], [3.615, 0.023, 8.464], [9.936, 6.032, 10.106], [8.544, 1.323, 6.225], [1.654, 8.799, 6.73], [7.317, 7.693, 6.207], [6.32, 3.353, 6.262], [7.608, 4.401, 11.122], [6.94, 3.198, 10.274], [10.498, 6.438, 8.651], [6.794, 5.814, 10.981], [9.079, 4.656, 10.422], [3.289, 8.769, 6.561], [4.272, 9.977, 7.079], [6.528, 8.366, 10.262], [8.798, 0.375, 14.214], [2.096, 2.89, 19.779], [1.027, 1.058, 5.941], [5.679, 3.114, 9.252], [3.034, 5.487, 8.126], [4.529, 2.214, 9.954], [7.544, 6.204, 6.849], [8.87, 7.22, 10.374], [8.376, 9.32, 8.09], [5.657, 9.51, 13.491], [7.202, 3.744, 14.281], [3.107, 3.1, 7.236], [0.102, 6.146, 7.071], [7.594, 2.522, 5.677], [7.888, 10.376, 5.81], [1.783, 9.19, 15.98], [9.104, 5.886, 6.542], [1.35, 9.315, 8.271], [3.716, 1.032, 10.754], [9.709, 10.42, 10.145], [0.783, 5.764, 10.99], [2.081, 4.222, 7.771], [1.308, 1.248, 7.546], [0.946, 4.78, 6.764], [2.177, 1.953, 5.163], [1.322, 3.343, 12.029], [8.712, 1.345, 7.87], [6.182, 9.898, 10.691], [7.343, 9.203, 6.81], [6.665, 4.953, 6.269], [6.677, 7.3, 16.955], [1.139, 9.95, 5.683], [6.41, 10.274, 12.251], [3.893, 5.569, 9.492], [8.544, 0.18, 8.994], [5.803, 9.532, 7.202], [6.145, 2.661, 7.74], [0.892, 7.412, 6.421], [7.179, 6.339, 8.428], [6.896, 5.151, 14.977], [1.397, 3.796, 9.232], [8.612, 9.258, 13.961], [2.012, 0.276, 8.658], [4.918, 3.121, 5.425], [3.147, 4.87, 10.814], [10.025, 1.533, 5.581], [2.164, 0.875, 10.152], [10.389, 9.71, 11.516], [5.159, 4.645, 9.163], [3.613, 2.255, 5.936], [4.022, 7.112, 9.96], [9.206, 9.033, 12.434], [2.049, 9.693, 22.988], [9.055, 8.021, 24.119], [0.316, 5.585, 22.51], [3.559, 8.667, 19.677], [9.059, 2.702, 21.984], [0.146, 8.148, 16.703], [9.064, 4.595, 23.016], [7.133, 6.18, 18.611], [3.796, 3.977, 19.348], [7.306, 6.776, 24.246], [5.306, 9.693, 17.852], [3.739, 5.87, 20.522], [5.553, 1.629, 23.693], [7.423, 2.306, 17.319], [7.165, 1.087, 21.705], [8.372, 4.645, 18.382], [1.087, 3.968, 16.748], [7.736, 6.045, 20.562], [3.796, 0.294, 23.526], [7.297, 0.293, 23.537], [5.552, 8.03, 24.112], [1.47, 8.162, 18.383], [3.812, 3.599, 21.529], [9.136, 7.39, 18.203], [10.008, 9.404, 20.288], [3.808, 9.216, 24.829], [4.882, 10.345, 14.633], [9.056, 1.625, 23.709], [3.237, 9.023, 17.623], [2.529, 5.45, 16.588], [7.187, 3.103, 19.091], [3.816, 5.588, 22.509], [7.61, 0.193, 19.106], [2.055, 1.629, 23.691], [9.004, 2.414, 19.898], [2.044, 7.122, 22.312], [9.551, 0.505, 19.255], [3.979, 0.996, 21.66], [3.032, 0.577, 17.355], [7.113, 8.196, 19.527], [1.956, 2.686, 21.853], [5.566, 4.602, 23.006], [10.468, 1.733, 17.765], [0.295, 0.291, 23.536], [5.546, 7.122, 22.306], [3.805, 6.774, 24.249], [3.522, 3.393, 17.411], [0.301, 9.211, 24.837], [0.963, 6.495, 16.099], [8.861, 1.275, 16.172], [7.295, 9.214, 24.837], [7.236, 0.062, 16.195], [2.065, 4.599, 23.007], [0.306, 6.77, 24.256], [0.471, 1.538, 15.147], [7.321, 5.586, 22.508], [0.25, 3.797, 21.427], [5.76, 4.746, 18.775], [5.849, 2.804, 14.36], [5.554, 9.694, 22.977], [7.385, 9.167, 17.627], [0.296, 6.355, 20.484], [1.804, 2.121, 16.733], [9.131, 7.667, 20.27], [5.548, 2.622, 21.957], [2.052, 8.025, 24.117], [7.272, 3.625, 21.38], [0.574, 0.345, 12.483], [0.254, 1.3, 21.701], [9.058, 7.118, 22.311], [9.049, 9.689, 22.991], [2.249, 7.15, 20.028], [2.863, 7.458, 11.698], [5.449, 6.725, 15.247], [3.081, 2.05, 15.012], [0.123, 4.193, 18.895], [3.753, 5.118, 14.967], [4.415, 8.519, 12.98], [5.241, 1.349, 16.509], [3.785, 7.187, 16.812], [2.293, 5.506, 18.656], [5.508, 9.911, 20.353], [2.455, 10.406, 14.101], [7.013, 8.716, 14.046], [9.427, 9.973, 17.406], [3.895, 3.336, 13.548], [3.57, 1.305, 12.329], [1.144, 8.7, 11.247], [5.36, 2.389, 19.74], [10.085, 2.104, 13.243], [8.46, 2.911, 14.908], [7.675, 3.954, 12.676]]}, "structure_after_r2SCAN": {"cell_angstrom": [10.5, 10.5, 30.0], "elements": "Si O Si O O O O Si Si Si O Si Si O O O O O Si O O O Si Si O O Si O O Si Si O Si O O O O O Si O O Si O O O O O Si Si O O O O Si Si O O O O O O Si Si O O O O Si O Si O O O Hf Hf O Hf Hf O Hf Hf O O O O O O O O O Hf Hf Hf O O O O O O O Hf Hf Hf Hf O O O O Hf O O O Hf O O Hf O O O O O Hf O O O O O Hf O O O O Hf O Hf Hf Hf Hf O O O O O Hf Bi Bi O La O O La O O La La O O Bi O O O Bi O O", "tags": "11111001000011011001110101010110000100111000010100101100000111001011101122211121121121111122211112121112121211111212221211212212111211111211122111111111111111111111", "positions_angstrom": [[7.312, 7.026, 9.941], [9.464, 8.575, 14.957], [1.637, 4.338, 10.779], [4.606, 10.173, 10.524], [7.126, 0.412, 9.745], [4.228, 0.771, 6.11], [3.615, 0.023, 8.464], [9.934, 6.038, 10.1], [8.544, 1.323, 6.225], [1.654, 8.799, 6.73], [7.317, 7.693, 6.207], [6.32, 3.353, 6.262], [7.608, 4.452, 11.076], [6.908, 3.23, 10.285], [10.498, 6.438, 8.651], [6.781, 5.858, 10.958], [9.056, 4.67, 10.336], [3.289, 8.769, 6.561], [4.272, 9.977, 7.079], [6.554, 8.409, 10.242], [8.913, 0.505, 14.028], [2.261, 3.054, 19.45], [1.027, 1.058, 5.941], [5.678, 3.157, 9.229], [3.034, 5.487, 8.126], [4.506, 2.252, 9.857], [7.544, 6.204, 6.849], [8.88, 7.233, 10.367], [8.376, 9.32, 8.09], [5.718, 9.629, 13.408], [7.357, 3.859, 14.236], [3.107, 3.1, 7.236], [0.102, 6.146, 7.071], [7.594, 2.522, 5.677], [7.888, 10.376, 5.81], [1.922, 9.303, 15.742], [9.104, 5.886, 6.542], [1.35, 9.315, 8.271], [3.746, 1.066, 10.681], [9.763, 10.46, 10.07], [0.764, 5.753, 10.994], [2.081, 4.222, 7.771], [1.308, 1.248, 7.546], [0.946, 4.78, 6.764], [2.177, 1.953, 5.163], [1.47, 3.379, 12.021], [8.712, 1.345, 7.87], [6.195, 9.942, 10.652], [7.343, 9.203, 6.81], [6.665, 4.953, 6.269], [6.828, 7.506, 16.698], [1.139, 9.95, 5.683], [6.441, 10.419, 12.174], [3.922, 5.625, 9.459], [8.544, 0.18, 8.994], [5.803, 9.532, 7.202], [6.145, 2.661, 7.74], [0.892, 7.412, 6.421], [7.179, 6.339, 8.428], [7.043, 5.234, 14.991], [1.419, 3.801, 9.233], [8.685, 9.393, 13.822], [2.012, 0.276, 8.658], [4.918, 3.121, 5.425], [3.175, 4.952, 10.783], [10.025, 1.533, 5.581], [2.18, 0.907, 10.129], [10.476, 9.76, 11.428], [5.178, 4.69, 9.121], [3.613, 2.255, 5.936], [4.056, 7.168, 9.905], [9.271, 9.096, 12.312], [2.213, 9.876, 22.676], [9.219, 8.204, 23.806], [0.48, 5.768, 22.198], [3.71, 8.851, 19.401], [9.224, 2.898, 21.691], [0.291, 8.278, 16.483], [9.228, 4.778, 22.703], [7.309, 6.342, 18.31], [3.968, 4.185, 19.054], [7.469, 6.959, 23.934], [5.466, 9.863, 17.625], [3.919, 6.072, 20.217], [5.717, 1.812, 23.38], [7.573, 2.454, 17.09], [7.327, 1.281, 21.4], [8.52, 4.798, 18.057], [1.241, 4.155, 16.478], [7.932, 6.179, 20.247], [3.96, 0.477, 23.213], [7.461, 0.476, 23.225], [5.716, 8.213, 23.8], [1.64, 8.304, 18.105], [3.972, 3.797, 21.209], [9.322, 7.506, 17.928], [10.227, 9.543, 19.999], [3.971, 9.399, 24.516], [4.946, 10.433, 14.557], [9.219, 1.808, 23.396], [3.404, 9.183, 17.36], [2.653, 5.637, 16.285], [7.36, 3.292, 18.835], [3.98, 5.771, 22.196], [7.812, 0.343, 18.866], [2.218, 1.812, 23.378], [9.174, 2.606, 19.619], [2.208, 7.306, 21.999], [9.749, 0.681, 19.039], [4.11, 1.208, 21.353], [3.144, 0.712, 17.093], [7.303, 8.355, 19.258], [2.134, 2.849, 21.524], [5.73, 4.785, 22.693], [10.631, 1.915, 17.526], [0.458, 0.474, 23.223], [5.71, 7.305, 21.994], [3.969, 6.957, 23.937], [3.697, 3.567, 17.132], [0.465, 9.394, 24.525], [1.095, 6.662, 15.756], [9.022, 1.42, 15.989], [7.459, 9.397, 24.525], [7.387, 0.225, 15.971], [2.228, 4.782, 22.695], [0.47, 6.954, 23.943], [0.62, 1.687, 14.923], [7.484, 5.769, 22.196], [0.425, 3.967, 21.132], [5.916, 4.932, 18.5], [6.021, 2.902, 14.295], [5.718, 9.877, 22.664], [7.571, 9.344, 17.377], [0.463, 6.52, 20.179], [1.962, 2.319, 16.533], [9.3, 7.836, 19.987], [5.7, 2.808, 21.654], [2.215, 8.208, 23.805], [7.43, 3.802, 21.088], [0.66, 0.411, 12.355], [0.407, 1.456, 21.365], [9.222, 7.301, 21.998], [9.213, 9.872, 22.679], [2.415, 7.327, 19.748], [2.948, 7.542, 11.683], [5.627, 6.856, 15.023], [3.224, 2.256, 14.821], [0.269, 4.404, 18.621], [3.844, 5.274, 14.643], [4.519, 8.605, 12.862], [5.375, 1.525, 16.372], [3.964, 7.345, 16.506], [2.467, 5.687, 18.353], [5.681, 10.082, 20.064], [2.521, 10.61, 13.981], [7.091, 8.841, 13.914], [9.613, 10.137, 17.189], [4.107, 3.463, 13.373], [3.677, 1.384, 12.239], [1.22, 8.74, 11.14], [5.521, 2.561, 19.423], [10.176, 2.215, 13.047], [8.686, 3.081, 14.763], [7.738, 4.084, 12.627]]}, "run_times": ["melt and quench of 2 cells with the learned potential PET-MAD, 64 runs (164 atoms): 2,328 to 7,603 s each on 4 vCPUs (AMD EPYC, Intel Xeon).", "r²SCAN relaxation, 128 runs (164 atoms): 131 to 1,027 s each on 16 vCPUs (AMD EPYC, Intel Xeon).", "HSE06 single point, 4 runs (164 atoms): 417 to 1,067 s each on 16 vCPUs (AMD EPYC, Intel Xeon)."]}